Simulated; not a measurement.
{"formula": "CrSe", "space_group": "P6_3/mmc", "property": "magnetic moments under pressure", "method": {"name": "r²SCAN, from cells of slightly less and more volume with the shape and atoms relaxed, at 0 K", "program": "dft", "known_error": "In our tests of r²SCAN on three strongly magnetic metals, the net moment's fall with pressure was within 12% of the measured one in two of them, but three times too small in YFe₂, and in 29 crystals whose d ln m/d ln V was 1 or more, another meta-GGA found no magnetic order in half, and typically differed by a factor of two in the rest."}, "notes": ["r²SCAN can give V, Cr or Mn moments that are too large, or that the real metal lacks, and may then make it far too soft. In one test, on ten metals in which a third or more of the atoms were of those elements and had at least 1 μB, three bulk moduli were 24 to 43% below the measured ones, and the rest within 18%.", "The remaining notes are on the crystal's structure and ground state.", "A real form can lie above another if it is made at high pressure or temperature. DFT can also misrank two forms, as r²SCAN puts rutile above anatase, and hcp Co above bcc.", "Without a U, r²SCAN can turn an insulating sulfide or selenide with moments into a metal, as r²SCAN did GaV₄S₈ in our tests, though most such metals had no gap in HSE06 either.", "r²SCAN can give a metal moments that are too large, or that the real one lacks, and can choose the wrong order.", "r²SCAN's large moments on Cr made several metals' volumes over 5% too large in our tests.", "r²SCAN puts the magnetic metals Cr, Fe and Co too low in energy beside many of their compounds, so this crystal's energy above the hull may be too high."], "caution": "The crystal's structure or ground state is in some doubt; see the notes after the results.", "structure": {"cell": {"a": 3.779, "c": 6.226}, "sites": [["Cr", "2a", 0, 0, 0], ["Se", "2c", "1/3", "2/3", 0.25]], "relaxed_in": "r²SCAN", "starting_structure": "a measured one from the Crystallography Open Database"}, "values": {"log_moment_slope_with_log_volume": 0.24, "hydrostatic_bulk_modulus_GPa": 84.3}, "ground_state": {"method": "r²SCAN", "program": "dft", "energy_above_hull_meV_per_atom": 38, "magnetic_order": "ferromagnetic"}, "notes_on_the_results": {"notes": ["With 2% less and more volume (steps of 0.02 in ln V), and the shape and atoms relaxed, in the same magnetic order, the pressure changes by +1.76 and −1.61 GPa, which is a bulk modulus of 84.3 GPa. Each 1% of volume changes a by 0.35% and c by 0.29%.", "The integral of the spin density's size, which is 2.12 μB per atom, changes by −0.47% when squeezed and by +0.48% when stretched, so d ln m/d ln V is 0.24. The net moment doesn't change.", "The remaining notes are on the crystal's structure and ground state.", "Its volume ends 7% larger than in the measured structure from which it began, which is beyond the usual error.", "Another structure of this formula, one built by analogy with a form of MnSe, in space group Fm-3m, lies 9 meV per atom below the crystal.", "The Cr ions lie on a symmetry axis and, by a rough count from the net moment, may have their d level partly filled, and no run started from a Jahn–Teller distortion that alternates from ion to ion. So r²SCAN could have missed a gap that needs such a distortion, or an order of the orbitals or charges."]}, "run_times": {"this_property": ["r²SCAN relaxation in a fixed cell, 5 runs (4 atoms, 3,300 k-points, spin-polarised, 1 step): 9 to 17 s each on 16 vCPUs (AMD EPYC), summing to 62 s."]}}